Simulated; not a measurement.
{"formula": "ZrPdAs", "space_group": "Pmmn", "property": "optical response and colour of a metal", "method": {"name": "r²SCAN", "program": "dft", "known_error": "In our tests on 21 metals, its reflectance near 633 nm missed the measured one by 4 percentage points in the median, but by 19 to 28 in copper, TiN and AuAl₂, and in an earlier test by 38 in VN."}, "notes": ["The spectrum is that of independent particles, without local fields or spin–orbit coupling. The free electrons' damping isn't calculated, but taken as 0.1 eV. The transitions between bands are smeared by 0.1 eV, and their lifetimes, which would smooth peaks and dips, are left out.", "A reflectance is a flat surface's at normal incidence, and the colour is that of its mirror reflection in daylight. They and ε are means over polarisations. The film is free-standing and has that mean ε, and the sunlight is AM1.5G. The sphere is far smaller than the wavelength, and a value for a range is a mean over photon energy.", "The lowest plasmon is taken as the first energy at which ε₁ rises through zero with an ε₂ under 2, or under 5 if that zero is sharp. The strongest peak of energy loss can lie far higher. Over 8 eV ε₁ often grazes zero, so the plasmon can be many eV wide, and another zero could have counted. Its energy hasn't been tested against measurement."], "values": {"unscreened_plasma_energy_of_free_electrons_eV": 1.81, "least_unscreened_plasma_energy_over_polarisations_eV": 1.48, "polarisation_of_plasmon_and_onset": "along a", "lowest_plasmon_eV": 18.49, "interband_onset_eV": null, "reflectance_percent": {"450 nm": 45, "550 nm": 47, "633 nm": 48, "650 nm": 48}, "permittivity_at_633_nm": {"ε1": 7.8, "ε2": 18}, "interband_ε2": {"0.5 eV": 49, "0.75 eV": 32, "1 eV": 25, "1.25 eV": 23, "1.5 eV": 20, "2 eV": 18, "3 eV": 16, "5 eV": 9.6}, "colour_CIELAB": {"L*": 74, "a*": 0, "b*": 1, "C*": 1}, "sunlight_absorbed_by_an_opaque_piece_percent": 50, "daylight_through_a_10_nm_film_percent": 25, "width_of_hyperbolic_range_eV": 0.0, "absorption_of_a_small_sphere_in_water_um2_per_um3": {"400 to 700 nm": 12, "700 to 1350 nm": 5.1}, "mean_interband_ε2_from_800_to_2500_nm": 28}, "structure": {"origin_choice": 2, "cell": {"a": 3.908, "b": 19.571, "c": 6.761}, "sites": [["Zr", "2a", 0.25, 0.25, 0.1535], ["Zr", "4e", 0.25, 0.0674, 0.0278], ["Zr", "4e", 0.25, 0.1276, 0.5423], ["Pd", "2b", 0.25, 0.75, 0.5124], ["Pd", "4e", 0.25, 0.5285, 0.6476], ["Pd", "4e", 0.25, 0.6738, 0.1201], ["As", "2a", 0.25, 0.25, 0.7465], ["As", "4e", 0.25, 0.5528, 0.2601], ["As", "4e", 0.25, 0.6515, 0.7572]], "relaxed_in": "r²SCAN", "starting_structure": "a measured one from the Crystallography Open Database"}, "ground_state": {"method": "r²SCAN", "program": "dft", "energy_above_hull_meV_per_atom": 37, "magnetic_order": "none"}, "notes_on_the_results": {"notes": ["The free electrons' plasma energy is 1.81 eV (2.2 along a, 1.5 along b and 1.6 along c). The plasmon is given for light polarised along a, where the crystal conducts best. That polarisation's ε₁ first rises through zero at 0.53 eV, but with an ε₂ of 34 that is too damped to count as a plasmon. The lowest zero that is sharp, or has little loss, is the plasmon at 18.49 eV.", "For light polarised along a, the ε₂ of the transitions between bands is already over 1 at 0.3 eV, the lowest energy that is looked at, so no onset is given. A clear window, in which it stays under 1 just above the plasmon, is looked for only where the plasmon lies under 5 eV.", "At 633 nm, depending on the polarisation, it reflects 49% along a, 47% along b and 47% along c, a contrast of 2 points.", "The absorption of a small sphere of it in water has no strong, clear peak between 0.5 and 5 eV, but rises to 47 μm² per μm³ by 5 eV. The sphere's plasmon needs ε₁ near −3.5 and a small ε₂.", "From 5.91 eV to 6.72 eV, ε₁ is negative for one polarisation and positive for another, and that is the widest of several such stretches. But to count as hyperbolic it has to be larger in size than ε₂ in both, and no such range is 0.05 eV wide. Within that stretch it comes nearest at 6.20 eV, where ε is 1.2 + 9.3i along a, −0.51 + 7.9i along b and −0.44 + 8.2i along c."]}, "run_times": {"this_property": ["r²SCAN single point with independent-particle optics (30 atoms, 140 k-points, 70-point k-mesh for the optics, 480 bands, k·p interpolation between the k-points): 3.1 min on 16 vCPUs (AMD EPYC)."]}}